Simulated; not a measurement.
{"formula": "LiAlSe2", "space_group": "Pna2_1", "property": "spontaneous polarisation and its reversal", "method": {"name": "r²SCAN, by the Berry phase along a path from a relaxed non-polar structure, at 0 K", "program": "The DFT code, with our own scripts for that structure, the path, the branch and the barrier", "known_error": "In our tests on 22 ferroelectric phases, the polarisation at 0 K was typically 28% from the one measured at finite temperature and usually too high, by half or more in all five with barriers under 5 meV per atom. At worst it was 6.6 times the measured one in SrBi₂Ta₂O₉ and 3.5 times in Sn₂P₂S₆, or 1.9 and 2.3 times other published values, which we took up only after seeing those misses. No measurement tests the barrier or the field."}, "notes": ["The polarisation is the change from the reference, a non-polar structure halfway to the reversed crystal, on the one branch that the Berry phase follows over 7 points of a path from there to the crystal, which are interpolated and not relaxed. It is the charge that this route carries, and one that moves other atoms, or turns whole molecules, can give another size or the opposite sign.", "The reference was relaxed with its symmetry held, and is given with its own axes, origin and order of sites.", "The shifts of the crystal's sites run from the reference to the crystal, and are measured from the mean of the Se atoms.", "The reference is the top of the path. Another route could be easier.", "The ideal field comes from the path's steepest slope of the energy against the polarisation, with the whole crystal turning over at once. Real crystals switch at far lower fields, by moving the walls between domains, if they don't break down first.", "Of six far references that were found, DFT was given only the two that a learned potential, PET-OMat, chose after relaxing each itself. No value here is the potential's.", "References were sought only in the crystal's primitive cell. An antipolar order that needs a larger cell wasn't tried, and could lie far lower, even below the crystal.", "Beside a near reference, a far one is taken for the top of the polar well only where a firm path with a low barrier leads to it.", "The remaining notes are on the crystal's structure and ground state.", "The gap in r²SCAN is typically 20 to 30% too narrow, by our tests."], "caution": "Some of these results are doubtful; see the notes after them.", "structure": {"cell": {"a": 6.855, "b": 8.284, "c": 6.563}, "sites": [["Li", "4a", 0.0865, 0.1221, 0], ["Al", "4a", 0.0733, 0.626, 0.0037], ["Se", "4a", 0.0644, 0.616, 0.3692], ["Se", "4a", 0.0943, 0.1369, 0.39]], "relaxed_in": "r²SCAN", "starting_structure": "a measured one from the Crystallography Open Database"}, "values": {"spontaneous_polarisation_μC_per_cm2": 55.3, "switching_barrier_upper_bound_meV_per_atom": 129, "polar_well_depth_upper_bound_meV_per_atom": 129, "ideal_switching_field_upper_bound_MV_per_cm": 46.4, "its_components_along_the_axes_μC_per_cm2": {"c": 55.3}, "quanta_between_branches_μC_per_cm2": {"c": 28.2}, "shifts_along_the_polarisation_Å": {"Li": 0.79, "Al": 0.81, "Se1": -0.07, "Se2": 0.07}, "reference_band_gap_eV": 2.49, "reference_energy_above_the_crystal_meV_per_atom": 129, "reference_structure": {"space_group": "Pnma", "cell": {"a": 6.552, "b": 5.322, "c": 9.805}, "sites": [["Li", "4c", 0.0807, 0.25, 0.1175], ["Al", "4c", 0.0807, 0.25, 0.6292], ["Se", "4c", 0.4478, 0.25, 0.6416], ["Se", "4c", 0.4751, 0.25, 0.1048]]}}, "ground_state": {"method": "r²SCAN", "program": "dft", "energy_above_hull_meV_per_atom": 0, "magnetic_order": "none"}, "notes_on_the_results": {"notes": ["The path has a gap at every point that was calculated.", "The search went on to far references, which take a large shear, or a shift of over 1.2 Å for some atom or 0.56 Å as a root mean square. Their paths' values are printed only for comparison, since a real crystal may well not switch by so long a route.", "A far one, in space group I4_1/amd, lies 166 meV per atom above the crystal. Its unrelaxed path's barrier is 179 meV per atom, and it carries 55.3 μC/cm².", "A far one, in space group C222_1, lies 110 meV per atom above the crystal. Its unrelaxed path's barrier is 299 meV per atom, and it carries 29.3 μC/cm²."]}, "run_times": {"this_property": ["r²SCAN relaxation, 4 runs (16 atoms): from 8 s (36 k-points, 10 steps) to 29 s (36 k-points, 14 steps) on 16 vCPUs, summing to 57 s.", "r²SCAN relaxation, 3 runs (16 atoms): from 16 s (36 k-points, 7 steps) to 37 s (24 k-points, 4 steps) on 4 vCPUs (AMD EPYC), summing to 81 s.", "r²SCAN single point, 3 runs: from 5 s (8 atoms, 245 k-points) to 36 s (16 atoms, 96 k-points) on 4 vCPUs (AMD EPYC), summing to 56 s.", "r²SCAN single point with band energies (16 atoms, 36 k-points, bands at 72 k-points): 11 s on 16 vCPUs (Intel Xeon).", "r²SCAN single point with band energies, 8 runs: from 6 s (8 atoms, 72 k-points, bands at 26 k-points) to 17 s (16 atoms, 24 k-points, bands at 4 k-points) on 4 vCPUs, summing to 82 s.", "r²SCAN single point with Berry-phase polarisation, 20 runs (16 atoms): from 17 s (140 k-points) to 40 s (144 k-points) on 4 vCPUs, summing to 9.4 min.", "r²SCAN single point with Berry-phase polarisation, 9 runs (16 atoms, 5×5×5 k-mesh): 8 to 21 s each on 16 vCPUs, summing to 2.1 min.", "The learned potential PET-OMat, screening of polarisation-switching paths (16 atoms, 6 paths): 29 s on 4 vCPUs (AMD EPYC).", "Together these used 1.8 vCPU-hours."]}}